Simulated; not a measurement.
{"formula": "MgAlF5", "space_group": "C2/c", "property": "band gap", "method": {"name": "HSE06, without phonons or spin–orbit coupling, but for the values that name the coupling", "program": "dft"}, "values": {"band_gap_eV": 9.51, "gap_type": "direct", "valence_top_at": "Γ", "conduction_bottom_at": "Γ", "least_direct_gap_eV": 9.51, "band_gap_with_spin_orbit_eV": 9.51}, "structure": {"cell": {"a": 8.145, "b": 5.945, "c": 7.04, "beta": 115.81}, "sites": [["Mg", "4e", 0, 0.4695, 0.25], ["Al", "4a", 0, 0, 0], ["F", "4e", 0, 0.0863, 0.25], ["F", "8f", 0.0193, 0.296, 0.9636], ["F", "8f", 0.2399, 0.0325, 0.6273]], "relaxed_in": "r²SCAN", "starting_structure": "a calculated one from the Open Quantum Materials Database"}, "ground_state": {"method": "r²SCAN", "program": "dft", "energy_above_hull_meV_per_atom": 38, "band_gap_eV": 8.09, "magnetic_order": "none"}, "notes_on_the_results": {"notes": ["Spin–orbit coupling doesn't change the gap in r²SCAN on this structure, and so is taken not to change HSE06's."], "on_the_method": {"known_error": "In our tests on 19 halides to which it gave over 6 eV, HSE06 was 2 eV narrower than the measured gap on average."}}, "run_times": {"this_property": ["HSE06 single point with band energies (14 atoms, 45 k-points, bands at 5 k-points): 14 s on 16 vCPUs (AMD EPYC).", "r²SCAN+SOC single point with band energies (14 atoms, 60 k-points, with a search for the band edges over many further k-points): 12 s on 16 vCPUs (AMD EPYC).", "Together these used 6.9 vCPU-minutes.", "Of these, the runs added for a study of the band edges with spin–orbit coupling (methods run: r²SCAN+SOC) used 3.2 vCPU-minutes.", "A calculation may also rest on runs that weren't added for it."]}}